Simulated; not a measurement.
{"formula": "Al4SnSe7", "space_group": "Pc", "property": "point defect", "of": {"defect": "interstitial Al"}, "method": {"name": "HSE06 supercell at one k-point, with the atoms held where r²SCAN+rVV10 left them after a search in PBEsol, and corrected for its size", "program": "VASP 6.6.1, with our DFT code for the band gap and the permittivities, and pydefect 0.10.1 for the correction"}, "notes": ["Charges from +3 to −3 were calculated, in a supercell of 48 atoms whose images lie 10.1 Å apart. There, at one mean-value k-point, away from Γ, VASP relaxed 18 defect structures with PBEsol, and then, with r²SCAN+rVV10, the best at each charge that the defect held. A relaxation stops, often at its first step in the second functional, once it is predicted to gain under 4 meV more in the first or 8 meV in the second, and that gain is counted. One that runs out of steps may have up to 50 meV left. The size correction (after Kumagai and Oba) uses a static permittivity of 7.3 to 19.4 by axis.", "Each charge's spin was chosen at a k-point that splits degenerate levels, and in PBEsol unless another came close there, so a higher one may be the true one. Only its likeliest places were calculated, so a lower one may have been missed. Only the nearest neighbours are listed, so longer bonds may be left out.", "The remaining notes are on the crystal's structure and ground state.", "The gap in r²SCAN+rVV10 is typically 20 to 30% too narrow, by our tests."], "caution": "Some of these results are doubtful; see the notes after them.", "structure": {"cell": {"a": 7.597, "b": 6.685, "c": 13.022, "beta": 106.45}, "sites": [["Al", "2a", 0, 0.0598, 0], ["Al", "2a", 0.2489, 0.4235, 0.5067], ["Al", "2a", 0.3708, 0.2467, 0.2404], ["Al", "2a", 0.5041, 0.0722, 0.0025], ["Sn", "2a", 0.8457, 0.3657, 0.1917], ["Se", "2a", 0.0914, 0.0582, 0.1922], ["Se", "2a", 0.2144, 0.2437, 0.9266], ["Se", "2a", 0.3669, 0.4165, 0.693], ["Se", "2a", 0.4807, 0.2654, 0.4364], ["Se", "2a", 0.6058, 0.053, 0.1946], ["Se", "2a", 0.7304, 0.2618, 0.9534], ["Se", "2a", 0.958, 0.2732, 0.4354]], "relaxed_in": "r²SCAN+rVV10", "starting_structure": "a guess, made by putting other elements into another crystal's structure, and relaxing or resizing it with learned potentials"}, "values": {"host_band_gap_eV": 3.21, "stable_charges": null, "transition_levels": [{"charges": "+3/+2", "above_valence_band_eV": 0.9, "below_conduction_band_eV": 2.31}, {"charges": "+2/+1", "above_valence_band_eV": 1.0, "below_conduction_band_eV": 2.21}, {"charges": "+1/-1", "above_valence_band_eV": 2.55, "below_conduction_band_eV": 0.66}, {"charges": "-1/-3", "above_valence_band_eV": null, "below_conduction_band_eV": null}]}, "ground_state": {"method": "r²SCAN+rVV10", "program": "our DFT code", "energy_above_hull_meV_per_atom": 0, "magnetic_order": "none"}, "notes_on_the_results": {"notes": ["VASP then ran HSE06 on seven of the defect's structures and on the perfect cell, with the atoms held. Those are the states that were stable in r²SCAN or might become so, and the hybrid hasn't tested any other charge. The valence-band top is the perfect cell's highest level, moved by r²SCAN's step from its k-point to the true top, and the gap of 3.2 eV is HSE06's by our DFT code. These values leave out spin–orbit coupling, which narrows the ground state's gap by 0.07 eV.", "The study in r²SCAN has these doubts. At a charge of −3, but for the move of the conduction-band bottom to HSE06's, electrons are bound hardly more deeply than in the perfect crystal, if at all, and may lie on the host. So that charge isn't counted. Whether a charge more negative than −1 is stable isn't known, since that turns on an energy that this method can't give. The hybrid ran only on its structures, so a level beside a charge of −3 isn't settled here either.", "As the Fermi level rises through the gap, the defect's charge seems to go from +3 to +2, then +1, then −1, then −3. (+3/+2) lies 0.90 eV above the valence-band top and 2.31 eV below the conduction-band bottom. (+2/+1) lies 1.00 eV above the valence-band top and 2.21 eV below the conduction-band bottom. (+1/−1) lies 2.55 eV above the valence-band top and 0.66 eV below the conduction-band bottom. It takes more than one electron at once (negative U), and there the charge 0 lies 0.26 eV higher. (−1/−3) isn't settled, and came out 2.95 eV above the valence-band top and 0.26 eV below the conduction-band bottom. It takes more than one electron at once, but there the charge −2 lies 0.09 eV higher, so near that a negative U isn't shown.", "Counting from the valence-band top, the study from r²SCAN+rVV10's energies, in the same gap, has (+3/+2) at 0.77 eV; (+2/+1) at 1.04 eV; (+1/−1) at 2.51 eV; (−1/−3) at 2.88 eV. Not all of that study's levels are settled.", "At a charge of +3, it has 3 Se at 2.39 to 2.45 Å and 1 Sn at 2.89 Å. At a charge of +2, with one unpaired electron and 72% of the atoms' spin on one Sn, one Al and one Se, it has 3 Se at 2.41 to 2.47 Å and 1 Sn at 2.87 Å. At a charge of +1, it has 3 Se at 2.44 to 2.54 Å and 1 Sn at 2.75 Å, and one Sn atom has moved 1.0 Å off its site. At a charge of −1, it has 2 Al at 2.60 to 2.95 Å, 2 Se at 2.62 to 2.65 Å and 1 Sn at 2.76 Å, and one Se atom has moved 1.5 Å away from it. At a charge of −3, it has 2 Al at 2.63 to 3.06 Å, 2 Se at 2.63 Å and 1 Sn at 2.72 Å, and one Sn atom has moved 1.6 Å away from it.", "That near the conduction-band bottom, and at so high a charge, (−1/−3) may not lie in the gap at all, given the error of the correction for the cell's size.", "The charge +2 is stable by only 0.05 eV, which is within this method's error, so it may not be stable at all. HSE06 often makes so wide a gap too narrow, by a few tenths of an eV or, in the widest, by over 2 eV, so levels may lie further from one edge or both than is given, and one just inside the true gap may be missed."], "on_the_method": {"known_error": "This sort of defect wasn't checked systematically, but donors' levels deeper than 0.1 eV were 0.3 eV from measured ones on average, and anion vacancies' 0.5 eV."}}, "run_times": {"this_property": ["Our DFT code, r²SCAN single point (24 atoms, 18 k-points): 26 s on 4 vCPUs (AMD EPYC).", "Our DFT code, r²SCAN single point (24 atoms, 72 k-points): 26 s on 16 vCPUs (AMD EPYC).", "Our DFT code, r²SCAN single point with band energies, 5 runs (24 atoms): from 15 s (18 k-points, bands at 8 k-points) to 51 s (18 k-points, bands at 69 k-points) on 16 vCPUs (AMD EPYC), summing to 2.4 min.", "Our DFT code, HSE06 single point with band energies (24 atoms, 18 k-points, bands at 5 k-points): 4.8 min on 32 vCPUs (AMD EPYC).", "Our DFT code, r²SCAN DFPT Γ-point phonons, permittivity and Born charges with their ground state (24 atoms, 18 k-points, further k-points of its own for the field's response): 2.7 min on 16 vCPUs (AMD EPYC).", "Our DFT code, r²SCAN DFPT Γ-point phonons with their ground state (24 atoms, 60 k-points): 3.5 min on 16 vCPUs (AMD EPYC).", "pydefect, finite-size charge corrections, 27 runs: 2 to 3 s each on 4 vCPUs, summing to 56 s.", "Its runs, timed or not, include those on the perfect crystal, and the semilocal search for the defect's structures."]}}